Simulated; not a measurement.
{"formula": "SrHfGeO5", "space_group": "C2/c", "property": "elastic stiffness", "method": {"name": "r²SCAN, from the stresses under strains of about 1% with the atoms relaxed, at 0 K", "program": "dft", "known_error": "In our tests of r²SCAN on semiconductors and insulators without moments, the bulk modulus was typically 6% from the measured one (167 crystals), and the shear modulus 4%, mostly too high (57)."}, "notes": ["The constants are the independent ones, in Voigt's notation, with x along a and y in the plane of a and b.", "The first three moduli are a polycrystal's, as Hill's means of Reuss's and Voigt's bounds, and they give the sound speeds and the Debye temperature. The hydrostatic bulk modulus is a single crystal's, in the limit of zero pressure. The minimum conductivity is Cahill's estimate of what vibrations alone would carry in the same solid fully disordered, at high temperature, and isn't the crystal's.", "An elastically stable crystal can still have unstable vibrations.", "The values leave out spin–orbit coupling.", "The remaining notes are on the crystal's structure and ground state.", "The gap in r²SCAN is typically 20 to 30% too narrow, by our tests."], "caution": "Some of these results are doubtful; see the notes after them.", "structure": {"cell": {"a": 6.971, "b": 9.315, "c": 7.512, "beta": 113.49}, "sites": [["Sr", "4e", 0, 0.3304, 0.25], ["Hf", "4a", 0, 0, 0], ["Ge", "4e", 0, 0.6827, 0.25], ["O", "4e", 0, 0.074, 0.25], ["O", "8f", 0.1006, 0.2095, 0.6143], ["O", "8f", 0.1856, 0.4344, 0.9128]], "relaxed_in": "r²SCAN", "starting_structure": "a calculated one from the Alexandria database"}, "values": {"bulk_modulus_GPa": 112, "shear_modulus_GPa": 49.3, "young_modulus_GPa": 129, "poisson_ratio": 0.31, "elastically_stable": true, "elastic_constants_GPa": {"C11": 169, "C12": 67.6, "C13": 56.8, "C22": 272, "C23": 82.5, "C33": 199, "C44": 35.0, "C55": 83.3, "C66": 47.5, "C15": 47.9, "C25": 6.1, "C35": -18.7, "C46": 26.7}, "density_g_per_cm3": 6.22, "hydrostatic_bulk_modulus_GPa": 107, "bulk_modulus_bounds_GPa": [107, 117], "shear_modulus_bounds_GPa": [36.6, 62.0], "universal_anisotropy_index": 3.6, "bulk_over_shear_modulus": 2.27, "young_moduli_along_x_y_z_GPa": [112, 225, 150], "linear_compressibilities_along_x_y_z_per_TPa": [5.05, 1.67, 2.67], "longitudinal_sound_speed_km_per_s": 5.34, "transverse_sound_speed_km_per_s": 2.82, "mean_sound_speed_km_per_s": 3.15, "debye_temperature_K": 389, "minimum_lattice_thermal_conductivity_W_per_m_K": 1.1}, "ground_state": {"method": "r²SCAN", "program": "dft", "energy_above_hull_meV_per_atom": 0, "magnetic_order": "none"}, "notes_on_the_results": {"notes": ["The crystal is so anisotropic that its polycrystal's shear modulus, and what follows from that, is only a rough guide."]}, "run_times": {"this_property": ["r²SCAN relaxation in a fixed cell for the elastic constants, 9 runs (16 atoms, 100 k-points): from 9 s (1 step) to 31 s (6 steps) on 16 vCPUs, summing to 3.2 min."]}}